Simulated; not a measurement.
{"formula": "Pd2CrO6", "space_group": "P-1", "property": "band gap and magnetic moments under pressure", "method": {"name": "r²SCAN+rVV10, from cells of slightly less and more volume with the shape and atoms relaxed, at 0 K", "program": "dft", "known_error": "In our tests of r²SCAN on nine mostly stiff crystals without moments, the gap's dE/d ln V was on average 1.0 eV from the measured one and its dE/dP 7 meV per GPa, though a soft crystal's error per GPa can be many times that, and those tests say nothing of a magnet's slopes."}, "notes": ["Its molecules, chains or layers are only weakly bound to one another, so the modulus, and any slope per GPa, is rough.", "The remaining notes are on the crystal's structure and ground state.", "The crystal's structure is within 0.1 Å of space group C2/m.", "Without a U, the gap in r²SCAN+rVV10 of a compound with moments on an open d shell can be several times too narrow.", "r²SCAN+rVV10 can choose the wrong magnetic order, or give one to a crystal that really has none."], "caution": "Some of these results are doubtful; see the notes after them.", "values": {"gap_slope_with_pressure_meV_per_GPa": -10.2, "gap_slope_with_log_volume_eV": 0.52, "least_direct_gap_slope_with_log_volume_eV": 0.36, "log_moment_slope_with_log_volume": 0.06, "hydrostatic_bulk_modulus_GPa": 50.8}, "structure": {"cell": {"a": 2.981, "b": 5.527, "c": 6.3, "alpha": 95.58, "beta": 103.65, "gamma": 90.69}, "sites": [["Pd", "2i", 0.3386, 0.669, 0.6703], ["Cr", "1a", 0, 0, 0], ["O", "2i", 0.1475, 0.0892, 0.3124], ["O", "2i", 0.1744, 0.5736, 0.3447], ["O", "2i", 0.5022, 0.778, 0.9926]], "relaxed_in": "r²SCAN+rVV10", "starting_structure": "a calculated one from the Alexandria database"}, "ground_state": {"method": "r²SCAN+rVV10", "program": "dft", "energy_above_hull_meV_per_atom": 127, "band_gap_eV": 0.17, "magnetic_order": "ferromagnetic", "kind_of_order_is_decided_in_this_method": false}, "notes_on_the_results": {"notes": ["With 1% less and more volume (steps of 0.01 in ln V), and the shape and atoms relaxed, in the same magnetic order, the pressure changes by +0.54 and −0.48 GPa, which is a bulk modulus of 50.8 GPa. Each 1% of volume changes a by 0.06%, b by 0.57% and c by 0.44%, and the angles too.", "The r²SCAN+rVV10 gap changes by −5 meV when squeezed and by +5 meV when stretched, so dE/d ln V is 0.52 eV and dE/dP is −10.2 meV per GPa.", "The least direct gap changes by −4 meV when squeezed and by +4 meV when stretched, so its dE/d ln V is 0.36 eV and its dE/dP is −7.2 meV per GPa.", "The integral of the spin density's size, which is 0.28 μB per atom, changes by −0.07% when squeezed and by +0.06% when stretched, so d ln m/d ln V is 0.06. The net moment doesn't change.", "A slope of under 1 eV in the volume is within the method's error, so even its sign is unsure.", "The remaining notes are on the crystal's structure and ground state.", "The magnetic order is undecided, since the lowest states are too close to rank with confidence.", "The gap depends on the order: in r²SCAN+rVV10 and on the same k-points, another state, with opposed spins and no net moment, has a gap that is 0.10 eV wider."]}, "run_times": {"this_property": ["r²SCAN+rVV10 relaxation in a fixed cell, 11 runs (9 atoms, 390 k-points, spin-polarised): from 21 s (1 step) to 54 s (5 steps) on 16 vCPUs (AMD EPYC), summing to 5.9 min.", "r²SCAN+rVV10 single point with band energies, 3 runs (9 atoms, 390 k-points, bands at 629 k-points, spin-polarised): 25 to 28 s each on 16 vCPUs (AMD EPYC), summing to 81 s.", "Together these used 1.9 vCPU-hours."]}}